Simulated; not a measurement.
{"formula": "VMnRuGa", "space_group": "F-43m", "property": "magnetic moments under pressure", "method": {"name": "r²SCAN, from cells of slightly less and more volume with the shape and atoms relaxed, at 0 K", "program": "dft", "known_error": "In our tests of r²SCAN on three strongly magnetic metals, the net moment's fall with pressure was within 12% of the measured one in two of them, but three times too small in YFe₂, and in 29 crystals whose d ln m/d ln V was 1 or more, another meta-GGA found no magnetic order in half, and typically differed by a factor of two in the rest."}, "notes": ["The remaining notes are on the crystal's structure and ground state.", "r²SCAN can give a metal moments that are too large, or that the real one lacks, and can choose the wrong order."], "caution": "The crystal's structure or ground state is in some doubt; see the notes after the results.", "structure": {"cell": {"a": 5.97}, "sites": [["V", "4a", 0, 0, 0], ["Mn", "4c", 0.25, 0.25, 0.25], ["Ru", "4d", 0.75, 0.75, 0.75], ["Ga", "4b", 0.5, 0.5, 0.5]], "relaxed_in": "r²SCAN", "starting_structure": "a calculated one from the Open Quantum Materials Database"}, "values": {"log_moment_slope_with_log_volume": 2.1, "hydrostatic_bulk_modulus_GPa": 162}, "ground_state": {"method": "r²SCAN", "program": "dft", "energy_above_hull_meV_per_atom": 90, "magnetic_order": "antiferromagnetic"}, "notes_on_the_results": {"notes": ["With 2% less and more volume (steps of 0.02 in ln V), and the shape and atoms relaxed, in the same magnetic order, the pressure changes by +3.38 and −3.11 GPa, which is a bulk modulus of 162 GPa.", "The integral of the spin density's size, which is 1.05 μB per atom, changes by −4.35% when squeezed and by +4.03% when stretched, so d ln m/d ln V is 2.10.", "The remaining notes are on the crystal's structure and ground state.", "In its magnetic order, a distortion strains the crystal by up to 1.2% and shifts atoms by up to 0.04 Å, which is averaged out in the structure that is given."]}, "run_times": {"this_property": ["r²SCAN relaxation in a fixed cell, 5 runs (8 atoms, 864 k-points, spin-polarised): from 14 s (4 steps) to 37 s (3 steps) on 16 vCPUs, summing to 2.1 min."]}}